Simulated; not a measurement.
{"formula": "MgI2·8H2O", "space_group": "Cmce", "property": "relaxed structure and formation energy", "method": {"name": "r²SCAN+rVV10", "program": "dft", "known_error": "On molecular and organic crystals with hydrogen in our tests, none with a Hubbard U, it put 14 formation energies 0.1 eV per atom below their measured enthalpies, and made volumes 5% too small, on average. Its competing phases and elements may have used any of our builds. Put on one zero, their energies agreed within 0.13 meV per atom in nine of ten, but about one magnetic run in fifty ended in another state."}, "notes": ["The values with spin–orbit coupling rest on a further run, with no atom moved. All the others leave it out.", "The hull is built from a list of measured and predicted phases of these elements, in the same method. Most of those were relaxed by a learned potential and then loosely by DFT, which in a few left the potential's cell as it was.", "The formation energy leaves out zero-point energy, which matters with so much hydrogen.", "The cohesive energy is relative to free atoms, and not to free molecules.", "A label such as O1 counts that element's sites, in the structure's order.", "The formation energy is relative to hcp Mg, O₂ molecules, H₂ molecules and solid I₂.", "Our list of phases has no other structure of this formula, so none was compared.", "In a crystal of molecules, the gap in r²SCAN+rVV10 was typically 35 to 45% narrower than by G₀W₀ in our tests.", "With spin–orbit coupling a gap in r²SCAN+rVV10 is usually too narrow, so it needn't be nearer the real one than the gap without."], "structure": {"cell": {"a": 8.232, "b": 16.072, "c": 9.373}, "sites": [["Mg", "4a", 0, 0, 0], ["O", "8d", 0.2514, 0, 0], ["O", "8e", 0.25, 0.1524, 0.25], ["O", "8f", 0, 0.0437, 0.205], ["O", "8f", 0, 0.1182, 0.9211], ["H", "8f", 0, 0.1307, 0.8193], ["H", "8f", 0, 0.1717, 0.9698], ["H", "16g", 0.0939, 0.0791, 0.226], ["H", "16g", 0.1788, 0.0461, 0.5276], ["H", "16g", 0.2218, 0.1885, 0.3292], ["I", "8f", 0, 0.1801, 0.5637]], "relaxed_in": "r²SCAN+rVV10", "before_relaxation": {"source": "a calculated one from the Materials Project", "space_group": "Cmce", "cell": {"a": 8.814, "b": 15.601, "c": 10.181}, "sites": [["Mg", "4a", 0, 0, 0], ["O", "8d", 0.2388, 0, 0], ["O", "8e", 0.25, 0.1541, 0.25], ["O", "8f", 0, 0.0569, 0.1832], ["O", "8f", 0, 0.1199, 0.9081], ["H", "8f", 0, 0.1288, 0.8123], ["H", "8f", 0, 0.177, 0.9494], ["H", "16g", 0.0899, 0.0897, 0.2126], ["H", "16g", 0.1946, 0.0474, 0.5274], ["H", "16g", 0.2307, 0.192, 0.3247], ["I", "8f", 0, 0.1742, 0.5632]]}}, "values": {"formation_energy_eV_per_atom": -1.14, "energy_above_hull_meV_per_atom": 3, "cohesive_energy_eV_per_atom": 3.54, "band_gap_eV": 4.38, "gap_is_direct": false, "least_direct_gap_eV": 4.46, "density_g_per_cm3": 2.26, "volume_Å3_per_atom": 11.48, "magnetic_order": "none", "formation_energy_with_spin_orbit_eV_per_atom": -1.138, "band_gap_with_spin_orbit_eV": 4.17, "least_direct_gap_with_spin_orbit_eV": 4.22, "dimensions_of_bonding": 0, "is_polar": false, "nearest_neighbours_Å": {"O–H": 0.97, "Mg–O": 2.04, "H–I": 2.52}, "neighbours": {"Mg": "6 O (2 at 2.04, 2 at 2.05 and 2 at 2.07 Å) [MgO₆ octahedron]", "O1, O3 and O4": "2 H at 0.97 to 0.98 Å (104 to 108° apart) and 1 Mg at 2.04 to 2.07 Å", "O2": "2 H at 0.97 Å (107° apart)", "H1, H2 and H4": "1 O at 0.97 Å, facing 1 I at 2.52 to 2.63 Å (O–H···I 171 to 174°)", "H3": "1 O at 0.98 Å, facing 1 O at 1.76 Å (O–H···O 173°)", "H5": "1 O at 0.97 Å, facing 1 I at 2.86 Å (O–H···I 135°)", "I": "2 H at 2.52 and 2.54 Å (129° apart)"}, "lowest_mixture_of_other_formulas": [{"formula": "MgI2·9H2O", "space_group": "P2_1/c", "share_of_atoms": 0.889, "formation_energy_eV_per_atom": -1.14}, {"formula": "MgI2·4H2O", "space_group": "P2_1/c", "share_of_atoms": 0.111, "formation_energy_eV_per_atom": -1.169, "structure_is_by_analogy": true}], "energy_above_that_mixture_meV_per_atom": 3}, "measured": ["Measured on MgI2(H2O)8 (phase not stated): density 2.1 g/cm³.", "Measured on MgI2(H2O)8 (phase not stated): density 2.098 g/cm³ (calculated X-ray density)."], "notes_on_the_results": {"notes": ["DFT reaches this structure both by itself and after a learned potential has taken the relaxation's first steps. No distortion of lower symmetry was looked for, except any that an order of spins or orbitals brings, so the crystal may be unstable against one.", "The strongest bonds, judged by their lengths, form separate MgO₆H₁₂ and H₂O groups and single I atoms, and the shortest contact between those is O–H at 1.76 Å. Between atoms other than H it is O–O at 2.73 Å.", "The relaxed crystal is itself among the listed phases, one from the Materials Project, and the Materials Project or the COD lists a sample in its space group.", "No moments survive from a start with parallel spins.", "The band gap is indirect, from the zone-boundary point k = (0, 1, 0) to Γ. The least direct gap lies at Γ. Here k is in the reciprocal axes of the conventional cell."]}, "run_times": {"relaxation_and_ground_state": ["The learned potential PET-MAD, first guess at the structure, which DFT may not use (54 atoms): 40 s on 4 vCPUs (AMD EPYC).", "r²SCAN+rVV10 single point, 3 runs (54 atoms, 3×3×3 k-mesh): from 7 s to 13 s (spin-polarised) on 16 vCPUs (AMD EPYC), summing to 32 s.", "r²SCAN+rVV10 relaxation, 4 runs (54 atoms): from 9 s (3×3×3 k-mesh, 3 steps) to 21 s (3×3×3 k-mesh, 9 steps) on 16 vCPUs (AMD EPYC), summing to 62 s.", "r²SCAN+rVV10 single point with band energies, 3 runs (54 atoms, 3×3×3 k-mesh): from 7 s (bands at 8 k-points) to 15 s (bands at 46 k-points) on 16 vCPUs (AMD EPYC), summing to 34 s.", "r²SCAN+rVV10+SOC single point with band energies, 2 runs (54 atoms, 3×3×3 k-mesh): 25 s (bands at 12 k-points) and 25 s (with a search for the band edges over many further k-points) on 16 vCPUs (AMD EPYC).", "Together these used 50 vCPU-minutes."]}}